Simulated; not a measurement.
{"material": "amorphous Sb₃₈Ge₃₂Se₃₀", "family": "selector and phase-change alloys", "design": {"base": "Se", "second": "Ge", "second_percent": 32, "third": "Sb", "third_percent": 38, "fourth": null, "fourth_percent": 0}, "nominal_atomic_percent": {"Ge": 32.0, "Sb": 38.0, "Se": 30.0}, "method": "One cell of this glass, which learned potentials quenched from the melt and DFT then relaxed. One cell's values scatter about the glass's. The melts were cooled under a load, which was chosen to bring six trial glasses near their measured densities. So fast a quench leaves more disorder than a real glass has, and the composition may really crystallise or unmix. VASP then calculated the cells in r²SCAN+rVV10 at one k-point, without spin. A cell counts as relaxed if no force is over 0.15 eV/Å. A learned potential proposes how the ions follow a strain or a field, and directions in which it slides are pinned. That can leave one cell's modulus a fifth too high. The moduli are Voigt's averages, an upper bound. Neighbours are counted within 0.4 Å of the sum of their covalent radii but not across four-membered rings, and their means are over the atoms. The mean bond length averages each kind of bond's median. The formation energy is from the elements' crystals and molecules, whose runs had their own cutoff and k-meshes, with no correction. The electrons' responses are plain r²SCAN's. The spectrum is of independent electrons on a finer mesh, with the empty bands raised by HSE06's shift. Tauc's line is fitted where α is 100,000 to 400,000 per cm. The index is at 1550 nm, from that spectrum alone. The index leaves out the defects' absorption, below the Tauc gap or under 0.25 eV in r²SCAN. A nearly gapless cell's index can be a fifth from the others'.", "check_against_measurements": {"summary": "Against measurements on chalcogenide films and glasses, this method's mean error, and its root-mean-square error in a change, were: density 3% low and 4% (32 cases, and 1 with no value); Young's modulus 14% low and 20% (32 cases); index 7% high and 11% (18 cases); dielectric constant κ 4% high and 24% (8 cases, and 2 with no value); Tauc gap 22% low and 29% (27 cases). Over amorphous materials of all sorts, they were 1% high and 2% for 50 bond lengths, and 1% high and 13% for 53 coordination numbers. Between like materials the Tauc gap did no better than predicting no change. There were too few cases to judge dielectric constant κ. No formation energy or thermal conductivity was compared.", "properties": {"density": {"bar": "met", "least_change_taken_as_resolved": "10%"}, "Young's modulus": {"bar": "missed, with an error in a change of 20%, against a bar of 13% and 44% for predicting no change", "least_change_taken_as_resolved": "22%"}, "refractive index": {"bar": "missed, with an error in a change of 11%, against a bar of 3.5% and 22% for predicting no change", "least_change_taken_as_resolved": "13%"}, "mean bond length": {"bar": "missed, with an error in a change of 2.7% among films, against a bar of 2% and 22% for predicting no change", "least_change_taken_as_resolved": "4%"}, "mean coordination number": {"bar": "missed, with an error in a change of 13% (15% among films), against a bar of 10% and 69% for predicting no change", "least_change_taken_as_resolved": "17%"}}, "failed": {"Tauc gap, between like materials": "an error in a change of 29%, against a bar of 9% and 24% for predicting no change"}}, "atoms_in_the_cell": {"Ge": 32, "Sb": 38, "Se": 30}, "density_g_per_cm3": 5.454, "youngs_modulus_gpa": 30.308, "mean_coordination": 3.14, "mean_bond_length_angstrom": 2.644, "formation_energy_ev_per_atom": 0.003, "bulk_modulus_gpa": 24.0, "shear_modulus_gpa": 11.752, "failures": [], "structure_from_the_learned_potential": {"cubic_cell_side_angstrom": 14.117, "positions_angstrom": {"Ge": [[9.065, 2.817, 12.214], [11.411, 10.808, 6.264], [8.193, 6.001, 8.536], [7.333, 9.363, 4.42], [4.713, 12.925, 11.184], [0.947, 2.382, 11.462], [12.374, 7.822, 1.991], [7.153, 0.91, 9.101], [10.123, 6.492, 5.013], [6.485, 1.113, 1.212], [8.66, 2.235, 0.498], [4.244, 10.573, 12.13], [5.975, 5.699, 7.333], [9.011, 4.24, 5.037], [0.761, 10.746, 10.483], [11.85, 9.287, 12.434], [11.595, 3.886, 2.301], [10.609, 10.531, 3.855], [8.688, 12.461, 11.501], [10.837, 0.111, 8.449], [2.424, 1.405, 13.218], [3.712, 5.033, 13.856], [9.148, 11.753, 7.19], [1.456, 13.357, 14.004], [6.884, 3.203, 4.302], [10.91, 2.829, 4.416], [7.021, 10.514, 6.62], [11.453, 5.951, 9.555], [7.234, 11.18, 1.48], [3.786, 7.166, 5.526], [8.047, 10.017, 12.195], [0.428, 13.321, 2.246]], "Sb": [[4.961, 1.317, 12.36], [1.745, 0.579, 5.903], [0.272, 9.567, 2.236], [7.334, 0.656, 3.772], [4.417, 3.268, 10.188], [5.172, 9.976, 2.829], [5.175, 4.557, 2.875], [1.752, 12.226, 4.337], [11.394, 11.794, 13.34], [5.158, 12.404, 6.203], [5.415, 3.196, 6.546], [2.609, 4.081, 6.416], [3.463, 6.406, 8.011], [11.17, 3.46, 8.575], [10.263, 5.937, 12.041], [12.41, 11.608, 2.017], [0.57, 4.994, 11.916], [5.915, 8.415, 12.008], [3.298, 5.693, 11.366], [4.013, 0.439, 7.78], [13.771, 12.87, 12.085], [6.004, 7.548, 0.652], [12.793, 2.075, 0.762], [2.913, 11.124, 0.286], [4.451, 12.745, 3.48], [2.071, 3.291, 0.97], [12.695, 5.837, 5.436], [12.694, 1.246, 10.985], [3.513, 10.335, 7.471], [13.601, 5.589, 2.735], [11.588, 8.477, 8.511], [12.838, 3.108, 6.236], [10.213, 0.383, 3.73], [6.318, 4.652, 0.059], [7.635, 4.877, 11.284], [0.035, 13.565, 7.973], [14.018, 7.881, 6.985], [9.79, 8.126, 2.896]], "Se": [[13.774, 5.173, 9.489], [11.455, 3.334, 12.357], [12.167, 13.249, 6.223], [13.43, 8.729, 10.69], [3.739, 2.37, 2.718], [13.82, 1.301, 3.061], [10.517, 0.652, 1.019], [13.315, 9.435, 5.048], [0.323, 10.967, 8.075], [0.931, 9.612, 13.795], [3.459, 7.123, 0.911], [7.031, 13.067, 0.01], [6.708, 12.604, 9.834], [2.784, 9.399, 10.641], [9.159, 1.012, 10.656], [9.786, 8.579, 11.242], [3.052, 9.313, 4.991], [8.759, 3.777, 7.461], [8.446, 11.663, 3.59], [8.607, 0.093, 7.12], [2.1, 2.398, 9.341], [9.411, 4.401, 1.416], [12.477, 7.363, 13.75], [6.135, 6.837, 5.098], [8.891, 9.842, 0.363], [10.247, 11.874, 9.449], [2.504, 5.62, 4.268], [2.976, 12.818, 9.516], [5.814, 9.224, 8.216], [9.311, 7.702, 6.89]]}}, "structure_relaxed_by_dft": {"cubic_cell_side_angstrom": 14.158, "positions_angstrom": {"Ge": [[9.025, 2.889, 12.306], [11.037, 10.16, 5.961], [8.411, 5.885, 8.654], [7.301, 9.302, 4.387], [4.867, 12.985, 11.239], [0.999, 2.292, 11.455], [12.203, 7.732, 1.796], [7.306, 1.082, 9.29], [10.044, 6.488, 4.914], [6.403, 1.11, 1.309], [8.587, 2.293, 0.568], [4.308, 10.688, 12.261], [6.06, 5.815, 7.546], [8.982, 4.207, 5.139], [0.83, 10.878, 10.451], [11.831, 9.258, 12.341], [11.568, 3.826, 2.348], [10.475, 10.258, 3.528], [8.82, 12.464, 11.351], [10.94, 0.278, 8.568], [2.508, 1.378, 13.228], [3.605, 5.073, 14.007], [9.425, 12.078, 6.945], [1.496, 13.431, 14.08], [6.826, 3.174, 4.415], [10.893, 2.787, 4.464], [7.309, 10.576, 6.59], [11.409, 5.961, 9.576], [7.153, 11.152, 1.385], [3.79, 7.207, 5.626], [8.009, 10.033, 12.045], [0.446, 13.272, 2.249]], "Sb": [[5.064, 1.335, 12.416], [2.043, 0.648, 5.96], [0.076, 9.509, 2.094], [7.33, 0.615, 3.863], [4.482, 3.289, 10.285], [5.059, 9.92, 2.89], [5.154, 4.58, 2.932], [1.767, 12.386, 4.452], [11.398, 11.734, 13.313], [5.322, 12.386, 6.147], [5.385, 3.302, 6.689], [2.573, 4.161, 6.525], [3.478, 6.491, 8.164], [11.276, 3.375, 8.643], [10.216, 5.995, 12.132], [12.339, 11.676, 1.963], [0.524, 4.891, 11.966], [5.817, 8.421, 12.009], [3.234, 5.692, 11.466], [4.32, 0.392, 7.779], [13.86, 12.812, 12.177], [6.005, 7.543, 0.626], [12.721, 2.026, 0.766], [2.883, 11.126, 0.349], [4.435, 12.718, 3.465], [1.984, 3.233, 0.958], [12.636, 5.856, 5.358], [12.81, 1.062, 11.142], [3.675, 10.391, 7.59], [13.547, 5.58, 2.651], [11.73, 8.519, 8.558], [12.858, 3.094, 6.23], [10.213, 0.314, 3.764], [6.19, 4.569, 0.211], [7.604, 4.928, 11.168], [0.313, 13.803, 8.109], [14.034, 7.812, 6.929], [9.544, 7.883, 2.646]], "Se": [[13.802, 5.237, 9.548], [11.386, 3.529, 12.503], [12.389, 13.855, 6.551], [13.54, 8.82, 10.693], [3.615, 2.44, 2.82], [13.795, 1.217, 3.056], [10.441, 0.616, 1.042], [13.247, 9.47, 5.066], [0.376, 11.153, 8.06], [0.938, 9.591, 13.761], [3.459, 7.179, 1.057], [6.929, 13.131, 0.024], [6.813, 12.756, 9.78], [2.871, 9.521, 10.72], [9.313, 1.014, 10.864], [9.764, 8.596, 11.084], [3.106, 9.373, 5.066], [8.806, 3.663, 7.552], [8.453, 11.624, 3.421], [8.649, 0.332, 7.258], [2.203, 2.366, 9.356], [9.361, 4.435, 1.546], [12.549, 7.291, 13.579], [6.178, 6.882, 5.248], [8.869, 9.883, 0.172], [10.356, 11.924, 9.304], [2.369, 5.741, 4.417], [3.153, 12.85, 9.557], [6.031, 9.355, 8.26], [9.648, 8.016, 6.72]]}}, "run_times": ["melt and quench on a learned NEP in LAMMPS, and an anneal on PET-MAD-S 1.6, 6 runs (100 atoms): 1,027 to 1,711 s each on 4 vCPUs (AMD EPYC).", "r²SCAN+rVV10 relaxation in VASP, 6 runs (100 atoms): 869 to 1,860 s each on 16 vCPUs (AMD EPYC, Intel Xeon).", "r²SCAN response to a field in VASP (100 atoms): 1,433 s on 16 vCPUs (Intel Xeon).", "r²SCAN+rVV10 force constants in VASP (100 atoms): 871 s on 16 vCPUs (AMD EPYC).", "r²SCAN+rVV10 elastic constants in VASP, 6 runs (100 atoms): 1,030 to 1,401 s each on 16 vCPUs (AMD EPYC).", "HSE06 levels in VASP, 4 runs (100 atoms): 123 to 285 s each on 16 vCPUs (AMD EPYC, Intel Xeon).", "r²SCAN optical spectrum in VASP, 4 runs (100 atoms): 259 to 647 s each on 16 vCPUs (AMD EPYC, Intel Xeon).", "r²SCAN response to a field in VASP, with no result, 3 runs: 56 to 177 s each on 16 vCPUs (AMD EPYC, Intel Xeon)."]}